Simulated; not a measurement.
{"formula": "Ru5CuGa6", "space_group": "Immm", "property": "electric field gradients and quadrupole couplings", "method": {"name": "r²SCAN", "program": "dft", "known_error": "In our tests on 74 crystals, 83 quadrupole couplings of various elements lay typically 10% from the measured ones, and within 25% four times in five, though small ones can be far off."}, "notes": ["The gradients are for atoms at rest. Vzz is the tensor's principal value of largest size. A coupling is the size of eQVzz/h, for the isotope's tabulated quadrupole moment Q (Stone, IAEA, INDC(NDS)-0833, 2021). A site's number counts its element's sites in the structure's order."], "structure": {"cell": {"a": 4.205, "b": 6.071, "c": 12.63}, "sites": [["Ru", "2a", 0, 0, 0], ["Ru", "4i", 0, 0, 0.3473], ["Ru", "4j", 0.5, 0, 0.1702], ["Cu", "2d", 0.5, 0, 0.5], ["Ga", "4h", 0, 0.266, 0.5], ["Ga", "8l", 0, 0.2434, 0.17]], "relaxed_in": "r²SCAN", "starting_structure": "a calculated one from the Alexandria database"}, "values": {"sites": {"Ru1": {"Vzz_1e21_V_per_m2": 6.08, "asymmetry": 0.21, "isotope": "101Ru", "quadrupole_coupling_size_MHz": 67.7, "highest_NQR_line_MHz": 20.1}, "Ru2": {"Vzz_1e21_V_per_m2": -2.36, "asymmetry": 0.17, "isotope": "101Ru", "quadrupole_coupling_size_MHz": 26.2, "highest_NQR_line_MHz": 7.83}, "Ru3": {"Vzz_1e21_V_per_m2": 1.14, "asymmetry": 0.41, "isotope": "101Ru", "quadrupole_coupling_size_MHz": 12.7, "highest_NQR_line_MHz": 3.68}, "Cu": {"Vzz_1e21_V_per_m2": -1.46, "asymmetry": 0.53, "Vzz_axis": "along a", "isotope": "63Cu", "quadrupole_coupling_size_MHz": 7.78, "highest_NQR_line_MHz": 4.07}, "Ga1": {"Vzz_1e21_V_per_m2": 3.74, "asymmetry": 0.25, "isotope": "69Ga", "quadrupole_coupling_size_MHz": 15.5, "highest_NQR_line_MHz": 7.82}, "Ga2": {"Vzz_1e21_V_per_m2": 3.79, "asymmetry": 0.14, "isotope": "69Ga", "quadrupole_coupling_size_MHz": 15.7, "highest_NQR_line_MHz": 7.86}}}, "ground_state": {"method": "r²SCAN", "program": "dft", "energy_above_hull_meV_per_atom": 0, "magnetic_order": "none"}, "notes_on_the_results": {"notes": ["By Löwdin's projections, Cu's d orbitals hold 9.70 electrons, and dxy + dx²−y² − (dxz + dyz)/2 − dz² is +0.01, with z along the axis of Vzz. These counts move charge from anions to cations, so they compare only between sites with like neighbours, and to about 0.03 electron. A positive imbalance makes Vzz more positive, but uneven p orbitals, which aren't counted, often outweigh it.", "At Ru1, Ru2, Ru3, Ga1 and Ga2, a coarser mesh of k-points may change the gradient by up to a quarter, or by 0.04 × 10²¹ V/m² where it is small."]}, "run_times": {"this_property": ["r²SCAN single point with electric field gradients (12 atoms, 1,125 k-points): 19 s on 16 vCPUs (AMD EPYC).", "r²SCAN single point with electric field gradients (12 atoms, 540 k-points): 36 s on 4 vCPUs (AMD EPYC).", "r²SCAN single point (12 atoms, 540 k-points): 53 s on 4 vCPUs (AMD EPYC).", "Together these used 11 vCPU-minutes."]}}